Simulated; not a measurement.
{"formula": "Sr2MgIrO6", "space_group": "I4/m", "property": "magnetic ordering temperature, exchange couplings and magnons", "method": {"name": "r²SCAN linear response, with a classical Monte Carlo", "program": "The DFT code and UppASD 6.0.2", "known_error": "On insulators it came within a fifth of the measured ordering temperature for 10 of 16 in our first test, but within a quarter for only 3 of 11 in a second, where it gave 0.5 to 5 times the measured one."}, "notes": ["These values belong to the calculated collinear order, which may well not be the real one, and another order would have others.", "The spins are turned slightly, with all the electrons free to relax, and the energy is mapped on E = −Σ J e·e over pairs of unit vectors, so a positive J favours parallel spins.", "The response is on a k-mesh of 108 points, with 212 empty bands and a smearing of 0.05 eV.", "The model leaves out anisotropy, which can hold a collinear order against a small gain.", "The Curie–Weiss temperature is much rougher than an ordering temperature, and can have the wrong sign where couplings compete.", "A coupling's neighbours are the number of such pairs that an atom of its first site has, on average.", "With the same couplings, quantum spins S would have mean-field and Curie–Weiss temperatures (S + 1)/S times as large as these classical ones.", "An element's sites are numbered as they come in the structure.", "The values leave out spin–orbit coupling.", "The remaining notes are on the crystal's structure and ground state.", "The magnetic orders were compared without spin–orbit coupling, which is strong on Ir, and can change which is lowest.", "r²SCAN can choose the wrong magnetic order, or give one to a crystal that really has none."], "caution": "Some of these results are doubtful; see the notes after them.", "values": {"neel_temperature_K": null, "mean_field_temperature_K": null, "curie_weiss_temperature_K": -418, "model_keeps_the_order": false, "magnon_bandwidth_meV": null, "mean_spins_with_what_they_induce_μB": {"Ir": 2.77}, "chief_couplings": [{"pair": "Ir–Ir", "distance_Å": 5.55, "neighbours": 4, "spins": "parallel", "J_meV": -15.9}, {"pair": "Ir–Ir", "distance_Å": 5.58, "neighbours": 8, "spins": "opposed", "J_meV": -7.4}, {"pair": "Ir–Ir", "distance_Å": 7.85, "neighbours": 4, "spins": "parallel", "J_meV": 3.2}, {"pair": "Ir–Ir", "distance_Å": 7.94, "neighbours": 2, "spins": "parallel", "J_meV": 1.3}]}, "structure": {"cell": {"a": 5.554, "c": 7.935}, "sites": [["Sr", "4d", 0, 0.5, 0.25], ["Mg", "2a", 0, 0, 0], ["Ir", "2b", 0, 0, 0.5], ["O", "4e", 0, 0, 0.2575], ["O", "8h", 0.2241, 0.2913, 0]], "relaxed_in": "r²SCAN", "starting_structure": "a calculated one from the Open Quantum Materials Database"}, "ground_state": {"method": "r²SCAN", "program": "dft", "energy_above_hull_meV_per_atom": 0, "magnetic_order": "antiferromagnetic", "kind_of_order_is_decided_in_this_method": false}, "notes_on_the_results": {"notes": ["In this calculation it is an insulator, with a gap of 0.37 eV. That is judged on a k-mesh, between whose points so narrow a gap may close. The moments on O2 (0.17 μB) and O1 (0.15 μB) count as induced, and not as spins.", "All of one atom's couplings add up to: Ir +12.4 meV. In such a sum each counts as positive where it favours this order. The model fades them out between 7 and 14 Å, and each sum is of the faded ones, though the chief couplings are given whole. In the model, parallel spins lie 60 meV per spin above this order, with the structure held.", "Cooled in UppASD, the model ends in another collinear order, 34 meV per spin below this order. That gain is 84.5% of the cooled state's energy. In that state the Ir–Ir pairs at 5.55 Å that are parallel in this order have a mean cosine of −1.00, and the Ir–Ir pairs at 5.58 Å that are opposed in this order have a mean cosine of 0.00.", "In a classical Monte Carlo (UppASD) the cooled state orders at 191 K, against 309 K in mean field. Since that state isn't the collinear order that was calculated, neither of its temperatures is given as a value. Couplings from small turns may not hold so far from the calculated order, so they suggest only that turning some spins would lower it.", "The remaining notes are on the crystal's structure and ground state.", "The crystal's relaxation began in space group R-3 with 10 atoms in the primitive cell, and didn't keep that symmetry, though it ended within 0.03 Å of some that it had lacked.", "The magnetic order is undecided, since the states that were compared may fill their orbitals differently.", "Without a U, the gap in r²SCAN of a compound with moments on an open d shell can be several times too narrow."]}, "run_times": {"this_property": ["r²SCAN single point (20 atoms, 64 k-points, spin-polarised, light settings): 8 s on 16 vCPUs (AMD EPYC).", "r²SCAN single point with exchange couplings (20 atoms, 108 k-points, spin-polarised): 5.8 min on 16 vCPUs (AMD EPYC).", "UppASD, classical Heisenberg Monte Carlo temperature scan with the model's ground state (2 spins and 86 couplings per cell, supercells of some thousands of spins): 30 s on 16 vCPUs (AMD EPYC).", "Together these used 1.7 vCPU-hours."]}}